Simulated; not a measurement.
{"formula": "WS2", "space_group": "P-6m2", "property": "point defect", "of": {"defect": "S on W's site", "site": ["W", "2h", "1/3", "2/3", 0.3233]}, "method": {"name": "HSE06 supercell at one k-point, with the atoms held where r²SCAN+rVV10 left them after a search in PBEsol, and corrected for its size", "program": "VASP 6.6.1, with our DFT code for the band gap and the permittivities, and pydefect 0.10.1 for the correction"}, "notes": ["Charges from +2 to −2 were calculated, in a supercell of 81 atoms whose images lie 9.5 Å apart. There, at one mean-value k-point, away from Γ, VASP relaxed 18 defect structures with PBEsol, and then, with r²SCAN+rVV10, the best at each charge that the defect held. A relaxation stops, often at its first step in the second functional, once it is predicted to gain under 4 meV more in the first or 8 meV in the second, and that gain is counted. One that runs out of steps may have up to 50 meV left. The size correction (after Kumagai and Oba) uses a static permittivity of 4.8 to 12.9 by axis. Of two sites it is on the one that is lowest at a charge of +2, by 0.19 eV in PBEsol. Its other charges were started only there, and on another site its levels may differ.", "Only the nearest neighbours are listed, so longer bonds may be left out.", "The remaining notes are on the crystal's structure and ground state.", "The gap in r²SCAN+rVV10 is typically 20 to 30% too narrow, by our tests."], "caution": "Some of these results are doubtful; see the notes after them.", "structure": {"cell": {"a": 3.169, "c": 19.319}, "sites": [["W", "1a", 0, 0, 0], ["W", "2h", "1/3", "2/3", 0.3233], ["S", "2g", 0, 0, 0.2424], ["S", "2g", 0, 0, 0.4042], ["S", "2h", "1/3", "2/3", 0.0809]], "relaxed_in": "r²SCAN+rVV10", "starting_structure": "a calculated one from the Alexandria database"}, "values": {"host_band_gap_eV": 1.68, "stable_charges": [0, -1], "further_charges_may_be_stable": true, "transition_levels": [{"charges": "0/-1", "above_valence_band_eV": 1.02, "below_conduction_band_eV": 0.66}]}, "ground_state": {"method": "r²SCAN+rVV10", "program": "our DFT code", "energy_above_hull_meV_per_atom": 8, "magnetic_order": "none"}, "notes_on_the_results": {"notes": ["VASP then ran HSE06 on three of the defect's structures and on the perfect cell, with the atoms held. Those are the states that were stable in r²SCAN or might become so, and the hybrid hasn't tested any other charge. The valence-band top is the perfect cell's highest level, moved by r²SCAN's step from its k-point to the true top, and the gap of 1.7 eV is HSE06's by our DFT code. These values leave out spin–orbit coupling, which narrows the ground state's gap by 0.07 eV.", "As the Fermi level rises through the gap, the defect's charge goes from 0 to −1. (0/−1) lies 1.02 eV above the valence-band top and 0.66 eV below the conduction-band bottom. No positive state was found to be stable in the gap.", "Counting from the valence-band top, the study from r²SCAN+rVV10's energies, in the same gap, has (0/−1) at 0.92 eV; (−1/−2) at 1.31 eV.", "At a charge of 0, it has 4 S at 2.29 Å and 2 W at 2.60 Å, where W had 6 S at 2.41 Å (of which 2 S are now 3.00 to 3.08 Å away), and lies 0.7 Å off the site. At a charge of −1, with one unpaired electron and 72% of the atoms' spin on two W, it has 4 S at 2.30 Å and 2 W at 2.60 Å, where W had 6 S at 2.41 Å (of which 2 S are now 3.03 to 3.07 Å away), and lies 0.7 Å off the site.", "The study in r²SCAN has this doubt. By a count of its electrons it could be a donor, but no run at a positive charge gave a state that is counted. r²SCAN's valence band lies above HSE06's, and may cover a donor level. So any level near that band may be wrong, and a positive charge may be stable.", "The remaining notes are on the crystal's structure and ground state.", "The crystal lies 8 meV per atom above another structure of this formula, a measured one (COD 9012191) in space group P6_3/mmc."], "on_the_method": {"known_error": "This sort of defect wasn't checked systematically, but donors' levels deeper than 0.1 eV were 0.3 eV from measured ones on average, and anion vacancies' 0.5 eV."}}, "run_times": {"this_property": ["Our DFT code, r²SCAN single point, 2 runs (9 atoms): 6 s (98 k-points) and 12 s (288 k-points) on 4 vCPUs (AMD EPYC).", "Our DFT code, r²SCAN single point with band energies, 3 runs (9 atoms, 98 k-points): from 6 s (bands at 8 k-points) to 14 s (bands at 67 k-points) on 4 vCPUs (AMD EPYC), summing to 29 s.", "Our DFT code, HSE06 single point with band energies (9 atoms, 162 k-points, bands at 2 k-points): 59 s on 16 vCPUs (Intel Xeon).", "Our DFT code, r²SCAN single point with band energies (9 atoms, 162 k-points, bands at 4 k-points): 9 s on 4 vCPUs (Intel Xeon).", "Our DFT code, r²SCAN DFPT Γ-point phonons, permittivity and Born charges with their ground state (9 atoms, 162 k-points, further k-points of its own for the field's response): 32 s on 16 vCPUs (Intel Xeon).", "pydefect, finite-size charge corrections, 17 runs: 2 to 3 s each on 4 vCPUs, summing to 41 s.", "Its runs, timed or not, include those on the perfect crystal, and the semilocal search for the defect's structures."]}}